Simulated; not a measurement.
{"formula": "Ba2BN2F", "space_group": "Pnma", "property": "point defect", "of": {"defect": "Nd on Ba's site", "site": ["Ba", "4c", 0.0287, 0.25, 0.1654]}, "method": {"name": "r²SCAN supercell at one k-point, searched from several starting structures in PBEsol, corrected for its size, and set against HSE06's band edges, with the 4f electrons of Nd held in the core, as many as Nd³⁺ has", "program": "VASP 6.6.1, with our DFT code for the band edges and the permittivity, and pydefect 0.10.1 for the correction", "known_error": "This sort of defect wasn't checked systematically, but donors' levels deeper than 0.1 eV were 0.4 eV from measured ones on average, and anion vacancies' 0.6 eV; any level at which the 4f shell of Nd gains or loses an electron is missing, and so is any charge that needs one; formation energies were 0.5 eV off for Schottky and Frenkel pairs, nearly all in halides, and a like calculation of neutral oxygen vacancies was 0.8 eV off."}, "notes": ["Charges from +1 to −1 were calculated, in a supercell of 72 atoms whose images lie 10.5 Å apart. There, at one mean-value k-point, away from Γ, VASP relaxed twelve defect structures with PBEsol, and then, with r²SCAN, the best at each charge that the defect held. A relaxation stops, often at its first step in the second functional, once it is predicted to gain under 4 meV more in the first or 8 meV in the second, and that gain is counted. One that runs out of steps may have up to 50 meV left. The size correction (after Kumagai and Oba) uses a static permittivity of 12.8 to 13.0 by axis. Of two sites it is on the one that is lowest at a charge of +1, by 0.39 eV in PBEsol. Its other charges were started only there, and on another site its levels may differ.", "The 4f electrons of Nd are held in the core, so any band edge, level or trapping that they would bring is left out.", "This Nd has its usual valence at a charge of +1, so at −1 the last electrons may be trapped on the host's atoms beside it. Only the nearest neighbours are listed, so longer bonds may be left out. HSE06 often makes so wide a gap too narrow, by a few tenths of an eV or, in the widest, by over 2 eV, so levels may lie further from one edge or both than is given, and one just inside the true gap may be missed. The edges' error also passes into the formation energies of charged states, and of those with a shallow or localised carrier.", "The remaining notes are on the crystal's structure and ground state.", "The gap in r²SCAN is typically 20 to 30% too narrow, by our tests."], "caution": "Some of these results are doubtful; see the notes after them.", "structure": {"cell": {"a": 10.607, "b": 4.192, "c": 10.536}, "sites": [["Ba", "4c", 0.0287, 0.25, 0.1654], ["Ba", "4c", 0.1777, 0.25, 0.5144], ["B", "4c", 0.2226, 0.25, 0.8299], ["N", "4c", 0.1422, 0.25, 0.9293], ["N", "4c", 0.3111, 0.25, 0.7397], ["F", "4c", 0.4495, 0.25, 0.0949]], "relaxed_in": "r²SCAN", "starting_structure": "a guess, made by putting other elements into another crystal's structure, and relaxing or resizing it with learned potentials"}, "values": {"host_band_gap_eV": 3.69, "stable_charges": null, "transition_levels": [{"charges": "+1/0", "above_valence_band_eV": null, "below_conduction_band_eV": null}], "formation_energy_with_fermi_level_at_valence_band_top_eV": {"+1": -2.27, "0": null}, "formation_energy_with_fermi_level_in_mid_gap_eV": -0.42, "growth_for_these_energies": {"favours_the_defect": "most", "chemical_potentials_from_elements_at_0_K_eV": {"Nd": -1.14, "Ba": -0.37}, "in_equilibrium_with": ["solid BaF₂ from the Materials Project", "solid Nd₃B₂N₄ from the Materials Project"]}}, "ground_state": {"method": "r²SCAN", "program": "our DFT code", "energy_above_hull_meV_per_atom": 0, "magnetic_order": "none"}, "notes_on_the_results": {"notes": ["Aligned by the mean electrostatic potential, HSE06's valence-band top lies 0.48 eV below r²SCAN's, and its conduction-band bottom 0.32 eV above r²SCAN's, whose gap is 2.89 eV with the supercell's settings. Unless it is said below, a deep level stays put while those edges move, so its depth changes by that edge's shift.", "The level (+1/0) isn't settled: at a charge of 0, the search for a trapped electron found only one that has at most a quarter of its orbital on any one atom, and whose depth this method can't give. Such a carrier can still be a small polaron that one atom shares with its neighbours. By r²SCAN or r²SCAN+rVV10, with the self-interaction taken out, most that we examined had over two thirds of their orbital on seven atoms. Whatever that state's energy, the charges +1 and −1 cross 3.51 eV above the valence-band top and 0.18 eV below the conduction-band bottom, so the donor level is at least that deep.", "At a charge of +1, it has 5 N at 2.44 to 2.59 Å and 1 F at 2.48 Å, where Ba had 1 F at 2.66 Å and 5 N at 2.76 to 2.95 Å. At a charge of −1, it has 5 N at 2.51 to 2.79 Å, 1 F at 2.51 Å and 1 B at 2.84 Å, where Ba had 1 F at 2.66 Å and 5 N at 2.76 to 2.95 Å.", "These further numbers aren't settled. At a charge of 0 the search for a trapped electron found one that is bound by 0.63 eV, but only 17% of it lies on its leading atom. The distortion that traps the electron costs 1.25 eV, so that its light would peak at 1.81 eV.", "Whether a charge more negative than 0 is stable isn't known, since that turns on an energy that this method can't give.", "These numbers aren't settled, and are only for information. The charges that came out stable are +1 and −1. With the Fermi level at the valence-band top, the formation energy came out at 1.35 eV or less at a charge of 0 and 4.75 eV at −1. A bound isn't a run's energy, but that of the next charge with a weakly bound carrier added. Counted from the valence-band top, the runs put the level (+1/−1) at 3.51 eV.", "F₂ and N₂ are taken as no richer than at 1000 K and 1 bar, and all else is at 0 K. With the Fermi level less than 2.27 eV above the valence-band top its energy is below zero, so it would form until it had pushed the Fermi level back."]}, "run_times": {"this_property": ["Our DFT code, r²SCAN single point (24 atoms, 24 k-points): 17 s on 4 vCPUs (AMD EPYC).", "Our DFT code, HSE06 single point with band energies (24 atoms, 32 k-points, bands at 1 k-point): 1.7 min on 32 vCPUs (AMD EPYC).", "Our DFT code, r²SCAN single point with band energies (24 atoms, 63 k-points, bands at 4 k-points): 26 s on 4 vCPUs (AMD EPYC).", "Our DFT code, r²SCAN DFPT Γ-point phonons, permittivity and Born charges with their ground state (24 atoms, 32 k-points, further k-points of its own for the field's response): 66 s on 16 vCPUs (AMD EPYC).", "pydefect, finite-size charge corrections, 20 runs: 2 to 5 s each on 4 vCPUs (AMD EPYC), summing to 58 s.", "Its runs, timed or not, include those on the perfect crystal, and any on an element, but not those behind its hull of competing phases."]}}